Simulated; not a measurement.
{"formula": "Ba(ClO3)2", "space_group": "Fdd2", "property": "phonon spectrum", "method": {"name": "harmonic phonons by finite displacements in r²SCAN", "program": "The DFT code for the forces and phonopy 4.13 for the dynamical matrices, with our own scripts for the force constants, their interpolation and the sums", "known_error": "In our tests of r²SCAN on insulators without moments, the highest optical frequency at Γ, without any longitudinal shift, was typically 1.3% from the measured one (91 crystals) and the entropy at 298 K 1.2% (62), with nine in ten within about 6 and 4%, but one soft polar mode was 30% too low. Those tests had phonopy's usual interpolation, and not this one, which hasn't been tested against measurement. It's least sure for the softest sound waves, which it can make too stiff or too soft, and so for the displacements, above all in layers, chains or molecules."}, "notes": ["The force constants are from frozen waves at 5 distinct wavevectors, on a superlattice that is at least 14 Å across.", "The LO–TO splitting is from Born charges and ε∞ found by perturbation theory with r²SCAN.", "The optical frequencies at Γ are without the shift of the longitudinal modes.", "The sums over the modes are given whether or not the crystal survives to each temperature, and leave out anharmonicity and thermal expansion.", "An instability between the calculated wavevectors could be missed, as could a weak one to a uniform strain.", "The Debye temperature is that of a Debye spectrum with the same mean frequency, and can lie far from the usual one, which rests on the sound waves.", "Wavevectors q are in the reciprocal axes of the conventional cell.", "The remaining notes are on the crystal's structure and ground state.", "The gap in r²SCAN is typically 20 to 30% too narrow, by our tests."], "values": {"has_imaginary_modes": false, "highest_frequency_cm-1": 1079, "optical_frequencies_at_gamma_cm-1": [45, 50, 57, 63, 65, 69, 78, 93, 104, 107, 109, 116, 117, 120, 121, 122, 124, 127, 131, 136, 142, 144, 145, 163, 167, 176, 187, 467, 469, 473, 473, 502, 506, 506, 507, 610, 613, 616, 617, 904, 905, 912, 925, 941, 941, 944, 949, 1020, 1020, 1027, 1031], "highest_longitudinal_frequency_at_gamma_cm-1": 1079, "frequencies_at_zone_boundary_cm-1": {"q = (1, 0, 0)": [34, 34, 52, 52, 56, 56, 77, 77, 87, 87, 90, 90, 103, 103, 111, 111, 124, 124, 127, 127, 131, 131, 141, 141, 151, 151, 170, 170, 181, 181, 467, 467, 473, 473, 500, 500, 511, 511, 610, 610, 620, 620, 903, 903, 923, 923, 944, 944, 949, 949, 1009, 1009, 1066, 1066], "q = (1/2, 1/2, 1/2)": [35, 43, 50, 55, 58, 62, 69, 79, 80, 86, 89, 100, 105, 108, 112, 114, 118, 120, 122, 126, 129, 134, 140, 143, 146, 150, 172, 173, 178, 187, 468, 469, 471, 472, 504, 505, 508, 509, 613, 614, 616, 616, 904, 916, 923, 925, 939, 942, 948, 950, 1014, 1023, 1040, 1066], "q = (0, 0, 1)": [35, 35, 63, 63, 67, 67, 76, 76, 88, 88, 97, 97, 104, 104, 117, 117, 119, 119, 131, 131, 132, 132, 140, 140, 143, 143, 174, 174, 188, 188, 468, 468, 473, 473, 499, 499, 510, 510, 610, 610, 619, 619, 904, 904, 920, 920, 933, 933, 964, 964, 1013, 1013, 1061, 1061], "q = (0, 1, 0)": [38, 38, 42, 42, 57, 57, 76, 76, 86, 86, 98, 98, 112, 112, 118, 118, 121, 121, 124, 124, 127, 127, 137, 137, 146, 146, 170, 170, 187, 187, 469, 469, 472, 472, 504, 504, 506, 506, 611, 611, 617, 617, 907, 907, 932, 932, 937, 937, 981, 981, 1019, 1019, 1031, 1031]}, "dispersion_cm-1": {"(ζ, 0, 0)": {"ζ = 0": [0, 0, 0, 45, 55, 57, 63, 68, 69, 78, 93, 104, 107, 109, 116, 117, 120, 122, 124, 127, 131, 136, 142, 143, 145, 149, 163, 176, 187, 187, 467, 469, 473, 473, 502, 506, 507, 511, 610, 613, 617, 620, 904, 905, 912, 941, 941, 944, 946, 951, 1020, 1020, 1027, 1079], "ζ = 1/2*": [23, 29, 44, 45, 53, 57, 65, 69, 77, 88, 94, 99, 100, 104, 113, 115, 120, 122, 127, 129, 133, 134, 139, 146, 147, 150, 165, 171, 184, 186, 467, 468, 473, 473, 500, 504, 509, 512, 610, 611, 618, 620, 904, 904, 915, 935, 941, 947, 948, 949, 1010, 1016, 1046, 1076], "ζ = 1": [34, 34, 52, 52, 56, 56, 77, 77, 87, 87, 90, 90, 103, 103, 111, 111, 124, 124, 127, 127, 131, 131, 141, 141, 151, 151, 170, 170, 181, 181, 467, 467, 473, 473, 500, 500, 511, 511, 610, 610, 620, 620, 903, 903, 923, 923, 944, 944, 949, 949, 1009, 1009, 1066, 1066]}, "(0, ζ, 0)": {"ζ = 0": [0, 0, 0, 45, 50, 57, 63, 65, 71, 78, 103, 104, 107, 109, 116, 117, 120, 121, 122, 127, 131, 131, 136, 144, 145, 150, 163, 167, 176, 206, 469, 470, 473, 473, 502, 506, 506, 507, 610, 613, 616, 617, 904, 912, 925, 938, 941, 944, 949, 997, 1020, 1022, 1027, 1031], "ζ = 1/2*": [22, 28, 42, 47, 51, 58, 64, 71, 78, 84, 98, 102, 104, 109, 117, 117, 121, 122, 123, 127, 129, 131, 136, 141, 146, 147, 166, 174, 175, 200, 469, 470, 472, 473, 503, 506, 506, 507, 611, 612, 616, 617, 905, 910, 927, 936, 938, 940, 963, 993, 1017, 1024, 1027, 1032], "ζ = 1": [38, 38, 42, 42, 57, 57, 76, 76, 86, 86, 98, 98, 112, 112, 118, 118, 121, 121, 124, 124, 127, 127, 137, 137, 146, 146, 170, 170, 187, 187, 469, 469, 472, 472, 504, 504, 506, 506, 611, 611, 617, 617, 907, 907, 932, 932, 937, 937, 981, 981, 1019, 1019, 1031, 1031]}, "(0, 0, ζ)": {"ζ = 0": [0, 0, 0, 45, 50, 57, 65, 67, 69, 78, 93, 105, 107, 109, 117, 120, 121, 121, 122, 124, 130, 131, 142, 144, 145, 151, 163, 167, 187, 198, 467, 469, 473, 473, 506, 506, 506, 507, 613, 615, 616, 617, 905, 909, 912, 925, 941, 942, 944, 949, 1020, 1027, 1031, 1069], "ζ = 1/2*": [35, 45, 58, 59, 60, 62, 70, 77, 81, 83, 92, 96, 99, 100, 110, 114, 118, 122, 127, 129, 130, 132, 141, 143, 146, 148, 168, 174, 183, 191, 470, 470, 470, 471, 503, 504, 508, 510, 613, 614, 615, 617, 903, 913, 920, 921, 938, 939, 951, 951, 1015, 1027, 1036, 1071], "ζ = 1": [35, 35, 63, 63, 67, 67, 76, 76, 88, 88, 97, 97, 104, 104, 117, 117, 119, 119, 131, 131, 132, 132, 140, 140, 143, 143, 174, 174, 188, 188, 468, 468, 473, 473, 499, 499, 510, 510, 610, 610, 619, 619, 904, 904, 920, 920, 933, 933, 964, 964, 1013, 1013, 1061, 1061]}}, "density_of_states": {"bin_width_cm-1": 100, "percent_of_modes": [22, 33, 0, 0, 8, 7, 7, 0, 0, 15, 7]}, "mean_frequency_cm-1": 393, "mean_frequency_by_element_cm-1": {"Ba": 93, "Cl": 483, "O": 413}, "debye_temperature_of_the_mean_frequency_K": 754, "widest_gap_cm-1": 282, "branch_groups": [{"branches": 26, "range_cm-1": [0, 154], "kinetic_energy_percent": {"O": 58, "Ba": 22, "Cl": 20}}, {"branches": 4, "range_cm-1": [163, 206], "kinetic_energy_percent": {"O": 82}}, {"branches": 4, "range_cm-1": [467, 474], "kinetic_energy_percent": {"O": 87, "Cl": 13}}, {"branches": 4, "range_cm-1": [499, 512], "kinetic_energy_percent": {"O": 87, "Cl": 13}}, {"branches": 4, "range_cm-1": [610, 620], "kinetic_energy_percent": {"O": 68, "Cl": 32}}, {"branches": 8, "range_cm-1": [902, 997], "kinetic_energy_percent": {"O": 67, "Cl": 33}}, {"branches": 4, "range_cm-1": [1008, 1079], "kinetic_energy_percent": {"O": 64, "Cl": 36}}], "zero_point_energy_meV_per_atom": 73.1, "vibrational_free_energy_meV_per_atom": {"50 K": 72, "100 K": 69, "200 K": 53, "298 K": 29, "600 K": -76, "1000 K": -270}, "vibrational_entropy_J_per_K_mol_atoms": {"50 K": 4.0, "100 K": 10.4, "200 K": 19.5, "298 K": 26.2, "600 K": 40.3, "1000 K": 52.1}, "isochoric_heat_capacity_J_per_K_mol_atoms": {"50 K": 6.8, "100 K": 11.3, "200 K": 15.2, "298 K": 18.0, "600 K": 22.2, "1000 K": 23.8}, "isochoric_specific_heat_at_298_K_J_per_g_K": 0.532, "mean_on_site_force_constant_N_per_m": {"Ba": 88, "Cl": 801, "O": 272}, "rms_displacement_along_one_axis_at_298_K_Å": {"Ba": 0.114, "Cl": 0.14, "O": 0.183}, "rms_displacement_along_one_axis_at_0_K_Å": {"Ba": 0.041, "Cl": 0.055, "O": 0.08}, "rms_displacement_by_axis_at_298_K_Å": {"Ba": {"a": 0.118, "b": 0.106, "c": 0.118}, "Cl": {"a": 0.124, "b": 0.14, "c": 0.153}, "O": {"a": 0.18, "b": 0.172, "c": 0.197}}}, "measured": ["Measured on Ba(ClO3)2 (phase not stated): standard entropy 234 J/(mol K).", "Measured on Ba(ClO3)2 (phase not stated): standard entropy 231 J/(mol K) (298 K)."], "structure": {"cell": {"a": 11.821, "b": 13.448, "c": 7.692}, "sites": [["Ba", "8a", 0, 0, 0], ["Cl", "16b", 0.0504, 0.2304, 0.6898], ["O", "16b", 0.0224, 0.3575, 0.2329], ["O", "16b", 0.0331, 0.1922, 0.1303], ["O", "16b", 0.1194, 0.2032, 0.5374]], "relaxed_in": "r²SCAN", "starting_structure": "a calculated one from the Materials Project"}, "ground_state": {"method": "r²SCAN", "program": "dft", "energy_above_hull_meV_per_atom": 131, "magnetic_order": "none"}, "notes_on_the_results": {"notes": ["For the interpolation, each force constant, apart from the dipoles' part, which is summed by Ewald's method, is shared among its pair's periodic images, with weights that fall as the seventh power of their distance, and the shares are then adjusted to meet Born and Huang's conditions of rotational invariance and zero stress. That leaves the modes at the superlattice's own wavevectors as they were calculated.", "The zone's boundary is listed only where a wave doubles the cell. The softest mode there has 52% of its kinetic energy on O, 33% on Cl and 15% on Ba. O moves furthest.", "The dispersion's lines are in the reciprocal axes of the conventional cell, and run from Γ up to the wave that doubles the primitive cell. A point with * is interpolated, which is least sure for the lowest branches, and can make a real mode imaginary, or an imaginary one real. At ζ = 0 the longitudinal modes have their shift for that direction."]}, "run_times": {"this_property": ["r²SCAN single point, 29 runs (18 atoms, 32 k-points): 16 to 20 s each on 4 vCPUs (AMD EPYC), summing to 9.0 min.", "r²SCAN single point, 96 runs (36 atoms, 16 k-points): 7 to 17 s each on 16 vCPUs, summing to 18 min.", "r²SCAN DFPT permittivity and Born charges with their ground state (18 atoms, 32 k-points, further k-points of its own for the field's response): 13 s on 16 vCPUs (AMD EPYC).", "phonopy, phonon spectrum and thermal properties from given force constants (18 atoms): 5 s on 4 vCPUs (AMD EPYC).", "phonopy, phonon spectrum and thermal properties from given force constants (18 atoms): 35 s on 1 vCPU (Intel Xeon).", "phonopy, phonon density of states from given force constants (18 atoms): 12 s on 1 vCPU (Intel Xeon).", "phonopy, phonon dispersion from given force constants (18 atoms): 1 s on 1 vCPU (Intel Xeon).", "Together these used 5.5 vCPU-hours."]}}